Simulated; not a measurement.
{"formula": "BaCoP", "space_group": "Cmce", "property": "band gap", "method": {"name": "HSE06, without phonons or spin–orbit coupling", "program": "dft", "known_error": "In our tests HSE06 closed several narrow gaps, of up to 0.3 eV, and an optical one of 0.75 eV. A zero can also be false where the real crystal has a lower symmetry."}, "notes": ["The run keeps the crystal's symmetry, so it could miss a gap that needs orbitals or charges to order.", "The remaining notes are on the crystal's structure and ground state.", "r²SCAN puts the magnetic metals Cr, Fe and Co too low in energy beside many of their compounds, so one that has been made can seem unstable, most of all where that element is among its competing phases.", "r²SCAN can give a metal moments that are too large, or that the real one lacks, and can choose the wrong order."], "caution": "The crystal's structure or ground state is in some doubt; see the notes after the results.", "values": {"band_gap_eV": 0.0}, "structure": {"cell": {"a": 9.925, "b": 7.383, "c": 7.366}, "sites": [["Ba", "8d", 0.1852, 0, 0], ["Co", "8f", 0, 0.1184, 0.3806], ["P", "8f", 0, 0.1733, 0.6727]], "relaxed_in": "r²SCAN", "starting_structure": "a calculated one from the Open Quantum Materials Database"}, "ground_state": {"method": "r²SCAN", "program": "dft", "energy_above_hull_meV_per_atom": 34, "band_gap_eV": 0.0, "magnetic_order": "antiferromagnetic"}, "notes_on_the_results": {"notes": ["HSE06's result is from a start with a U on the d or f orbitals (but none in the result), which ends 5 meV per atom below the usual start, with no atom moved.", "The remaining notes are on the crystal's structure and ground state.", "In its magnetic order, a distortion strains the crystal by up to 0.3% and shifts atoms by up to 0.01 Å, which is averaged out in the structure that is given."]}, "run_times": {"this_property": ["HSE06 single point with band energies (24 atoms, 24 k-points, bands at 10 k-points, spin-polarised): 2.9 min on 32 vCPUs (AMD EPYC).", "HSE06 single point (24 atoms, 24 k-points, spin-polarised): 14 min on 32 vCPUs (AMD EPYC).", "HSE06 single point with band energies (24 atoms, 24 k-points, bands at 10 k-points, spin-polarised): 22 min on 32 vCPUs (AMD EPYC).", "Together these used 20 vCPU-hours."]}}